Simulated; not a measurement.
{"formula": "Ni15AlSi4", "space_group": "P4/mmm", "property": "electric field gradients and quadrupole couplings", "method": {"name": "r²SCAN", "program": "our DFT code", "known_error": "In our tests on 74 crystals, none a known magnet or with a U, 83 quadrupole couplings lay typically 10% from the measured ones, but small ones can be far off, and in four salts with nearly degenerate d orbitals Fe's Mössbauer splittings were mostly 1.6 to 3 times too large."}, "notes": ["The gradients are for atoms at rest. Vzz is the tensor's principal value of largest size. A coupling is the size of eQVzz/h, for the isotope's tabulated quadrupole moment Q (Stone, IAEA, INDC(NDS)-0833, 2021). A site's number counts its element's sites in the structure's order.", "The gradients are those of the magnetic state, whose order, uneven filling of the orbitals or slight distortion can give a site a gradient or an asymmetry that the structure's symmetry forbids. Where it makes a site's atoms differ, the largest is given. An NQR line leaves out the hyperfine field of that order, which would split it."], "caution": "Some of these results are doubtful; see the notes after them.", "values": {"sites": {"Ni1": {"Vzz_1e21_V_per_m2": -1.95, "asymmetry": 0.0, "isotope": "61Ni", "quadrupole_coupling_size_MHz": 7.64, "highest_NQR_line_MHz": 3.82}, "Ni2": {"Vzz_1e21_V_per_m2": -4.89, "asymmetry": 0.06, "isotope": "61Ni", "quadrupole_coupling_size_MHz": 19.2, "highest_NQR_line_MHz": 9.58}, "Ni3": {"Vzz_1e21_V_per_m2": -4.51, "asymmetry": 0.0, "isotope": "61Ni", "quadrupole_coupling_size_MHz": 17.7, "highest_NQR_line_MHz": 8.84}, "Ni4": {"Vzz_1e21_V_per_m2": -5.01, "asymmetry": 0.0, "isotope": "61Ni", "quadrupole_coupling_size_MHz": 19.6, "highest_NQR_line_MHz": 9.81}, "Ni5": {"Vzz_1e21_V_per_m2": -3.28, "asymmetry": 0.02, "isotope": "61Ni", "quadrupole_coupling_size_MHz": 12.9, "highest_NQR_line_MHz": 6.43}, "Ni6": {"Vzz_1e21_V_per_m2": -4.73, "asymmetry": 0.02, "isotope": "61Ni", "quadrupole_coupling_size_MHz": 18.5, "highest_NQR_line_MHz": 9.27}, "Al": {"Vzz_1e21_V_per_m2": 0.12, "asymmetry": 0.0, "Vzz_axis": "along c", "isotope": "27Al", "quadrupole_coupling_size_MHz": 0.415, "highest_NQR_line_MHz": 0.125}, "Si1": {"Vzz_1e21_V_per_m2": -0.06, "asymmetry": 0.0}, "Si2": {"Vzz_1e21_V_per_m2": -0.01}}}, "structure": {"cell": {"a": 3.477, "c": 17.385}, "sites": [["Ni", "1a", 0, 0, 0], ["Ni", "2e", 0, 0.5, 0.5], ["Ni", "2g", 0, 0, 0.2028], ["Ni", "2g", 0, 0, 0.4008], ["Ni", "4i", 0, 0.5, 0.1036], ["Ni", "4i", 0, 0.5, 0.3013], ["Al", "1c", 0.5, 0.5, 0], ["Si", "2h", 0.5, 0.5, 0.2006], ["Si", "2h", 0.5, 0.5, 0.4005]], "relaxed_in": "r²SCAN", "starting_structure": "a guess, made by putting other elements into another crystal's structure, and relaxing or resizing it with learned potentials"}, "ground_state": {"method": "r²SCAN", "program": "our DFT code", "energy_above_hull_meV_per_atom": 0, "magnetic_order": "ferromagnetic", "kind_of_order_is_decided_in_this_method": false}, "notes_on_the_results": {"notes": ["By Löwdin's projections, Al's p orbital along the axis of Vzz holds 0.85 electrons, and the two across it 0.84 each on average. These counts move charge from anions to cations, so they compare only between sites with like neighbours, and to about 0.03 electron. In our tests an imbalance of under 0.2 electron followed the gradient poorly.", "The gradient at Ni1, Ni2, Ni3, Ni4, Ni5 and Ni6 is less sure than the known error says. In our repeats of gradients over 0.3 × 10²¹ V/m² that passed our other checks, our DFT code's and VASP's sizes differed by over a quarter at 17 of 48 sites of Ni and 12 of 44 of Ir, against 4% of all others.", "At Ni1, Ni2, Ni3, Ni4, Ni5, Ni6, Si1 and Si2, a coarser mesh of k-points may change the gradient by up to a quarter, or by 0.04 × 10²¹ V/m² where it is small.", "At Si2 the asymmetry comes out as 0.00. Only Vzz is given as a value, and it shows only that the gradient is near zero, since in a metal so small a one may be mostly the k-mesh's noise.", "The remaining notes are on the crystal's structure and ground state.", "The magnetic order is undecided, since the lowest states are too close to rank with confidence. DFT often gives a metal weak moments that the real one lacks, so this one's may not be real."]}, "run_times": {"this_property": ["Our DFT code, r²SCAN single point with electric field gradients, 2 runs (20 atoms, spin-polarised): 55 s (392 k-points) and 86 s (900 k-points) on 16 vCPUs (AMD EPYC).", "Our DFT code, r²SCAN single point (20 atoms, 1,024 k-points, spin-polarised): 2.7 min on 16 vCPUs (Intel Xeon).", "Together these used 80 vCPU-minutes."]}}